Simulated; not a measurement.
{"formula": "Ca3NiCu3", "space_group": "C2/m", "property": "relaxed structure and formation energy", "method": {"name": "r²SCAN", "program": "dft", "known_error": "On alloys and other crystals with few anions or none in our tests, it missed measured formation enthalpies by 0.05 eV per atom and volumes by 1.5% on average. Its competing phases and elements may have used any of our builds. Put on one zero, their energies agreed within 0.13 meV per atom in nine of ten, but about one magnetic run in fifty ended in another state."}, "notes": ["A learned potential took the relaxation's first steps, and DFT finished it. No distortion of lower symmetry was looked for, except any that an order of spins or orbitals brings, so the crystal may be unstable against one.", "The hull is built from a list of measured and predicted phases of these elements, in the same method. Most of those were relaxed by a learned potential and then loosely by DFT, which in a few left the potential's cell as it was.", "In our tests the cohesive energies of 22 transition metals missed by 0.4 eV per atom on average, and a compound carries its elements' errors in proportion.", "The states at the Fermi level are averaged over about 0.1 eV.", "A label such as Ca1 counts that element's sites, in the structure's order.", "The formation energy is relative to fcc Ca, ferromagnetic fcc Ni and fcc Cu.", "Our list of phases has no other structure of this formula, so none was compared."], "structure": {"cell": {"a": 10.536, "b": 4.046, "c": 14.507, "beta": 107.46}, "sites": [["Ca", "4i", 0.0158, 0, 0.3872], ["Ca", "4i", 0.1109, 0, 0.9218], ["Ca", "4i", 0.2422, 0, 0.2369], ["Ni", "4i", 0.2791, 0, 0.6234], ["Cu", "4i", 0.3024, 0, 0.4638], ["Cu", "4i", 0.4094, 0, 0.9231], ["Cu", "4i", 0.46, 0, 0.7685]], "relaxed_in": "r²SCAN", "before_relaxation": {"source": "a calculated one from the Alexandria database", "space_group": "C2/m", "cell": {"a": 10.505, "b": 4.088, "c": 14.638, "beta": 106.95}, "sites": [["Ca", "4i", 0.0151, 0, 0.3867], ["Ca", "4i", 0.1109, 0, 0.922], ["Ca", "4i", 0.2414, 0, 0.2365], ["Ni", "4i", 0.2798, 0, 0.6244], ["Cu", "4i", 0.3063, 0, 0.4639], ["Cu", "4i", 0.4072, 0, 0.9237], ["Cu", "4i", 0.4635, 0, 0.7693]]}}, "values": {"formation_energy_eV_per_atom": -0.076, "energy_above_hull_meV_per_atom": 35, "cohesive_energy_eV_per_atom": 3.3, "band_gap_eV": 0.0, "states_at_fermi_level_per_eV_per_atom": 0.44, "unenhanced_sommerfeld_coefficient_mJ_per_K2_per_mol_of_atoms": 1.04, "density_g_per_cm3": 4.16, "volume_Å3_per_atom": 21.07, "magnetic_order": "none", "dimensions_of_bonding": 3, "is_polar": false, "nearest_neighbours_Å": {"Ni–Cu": 2.38, "Cu–Cu": 2.46, "Ca–Cu": 2.89, "Ca–Ni": 2.92}, "neighbours": {"Ca1": "7 Cu at 2.89 to 3.45 Å, 3 Ni (2 at 3.00 and 1 at 3.06 Å) and 4 Ca (1 at 3.39, 2 at 3.66 and 1 at 3.68 Å)", "Ca2": "7 Cu at 2.94 to 3.14 Å and 6 Ca at 3.71 to 3.74 Å", "Ca3": "2 Ni at 2.92 Å, 6 Cu (2 at 2.92, 2 at 3.13 and 2 at 3.16 Å) and 6 Ca at 3.66 to 3.74 Å", "Ni": "4 Cu (1 at 2.38 and 3 at 2.40 Å) and 5 Ca (2 at 2.92, 2 at 3.00 and 1 at 3.06 Å)", "Cu1": "3 Ni at 2.40 Å, 2 Cu at 2.67 Å and 6 Ca at 2.89 to 3.45 Å", "Cu2": "2 Cu at 2.46 Å (120° apart) and 7 Ca at 2.94 to 3.14 Å", "Cu3": "1 Ni at 2.38 Å, 1 Cu at 2.46 Å (Ni–Cu–Cu 118°) and 7 Ca at 2.92 to 3.16 Å"}, "shortest_distances_of_other_pairs_Å": {"Ni–Ni": 4.0}, "lowest_mixture_of_other_formulas": [{"formula": "CaCu", "space_group": "P2_1/m", "share_of_atoms": 0.679, "formation_energy_eV_per_atom": -0.108, "structure_is_from": "the Materials Project"}, {"formula": "CaNi2", "space_group": "Fd-3m", "share_of_atoms": 0.214, "formation_energy_eV_per_atom": -0.121, "structure_is_from": "the Materials Project"}, {"formula": "CaCu5", "space_group": "P6/mmm", "share_of_atoms": 0.107, "formation_energy_eV_per_atom": -0.115, "structure_is_from": "the Materials Project"}], "energy_above_that_mixture_meV_per_atom": 35}, "notes_on_the_results": {"notes": ["The relaxed crystal is itself among the listed phases, one from Alexandria.", "No lower state came from starting with parallel or opposed spins."]}, "run_times": {"relaxation_and_ground_state": ["The learned potential PET-OMat, first guess at the structure, which DFT may not use (14 atoms): 8 s on 4 vCPUs (AMD EPYC).", "r²SCAN single point, 3 runs (14 atoms): from 13 s (120 k-points, light settings) to 32 s (36 k-points, spin-polarised) on 4 vCPUs (AMD EPYC), summing to 61 s.", "r²SCAN single point, 9 runs: from 14 s (14 atoms, 120 k-points, spin-polarised, light settings) to 62 s (28 atoms, 60 k-points, spin-polarised, light settings) on 16 vCPUs (AMD EPYC), summing to 4.4 min.", "r²SCAN relaxation (14 atoms, 144 k-points, 5 steps): 19 s on 16 vCPUs (AMD EPYC).", "r²SCAN single point with band energies (14 atoms, 200 k-points, bands at 236 k-points): 32 s on 16 vCPUs (AMD EPYC).", "Together these used 88 vCPU-minutes."]}}